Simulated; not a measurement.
{"formula": "Sc4Pd2CuAl", "space_group": "R-3m", "property": "Bader charges", "method": {"name": "r²SCAN, with Bader's analysis of the density", "program": "our DFT code", "known_error": "In our tests on over 100 crystals, our DFT code's and VASP's mean charges of an element differed by 0.01 e in the median, and by about 0.3 e at most, in perchlorates, where our DFT code's match a calculation with all the electrons."}, "notes": ["A Bader charge is not an oxidation state: in a salt it's usually smaller, and in an alloy it also counts how the atoms share the space.", "Our own script averages the atoms' charges, and gives any maximum of the density on a bond between two like atoms of a non-metal or metalloid to those atoms.", "Electrons between the atoms, as in an electride, count as an atom's unless the density has a maximum there."], "values": {"mean_charges_e": {"Sc": 1.52, "Pd": -1.93, "Cu": -1.38, "Al": -0.83}, "mean_basin_volumes_Å3": {"Sc": 11.5, "Pd": 27.2, "Cu": 22.3, "Al": 22.2}}, "structure": {"cell": {"a": 4.675, "c": 22.951}, "sites": [["Sc", "6c", 0, 0, 0.12], ["Sc", "6c", 0, 0, 0.3712], ["Pd", "6c", 0, 0, 0.243], ["Cu", "3a", 0, 0, 0], ["Al", "3b", 0, 0, 0.5]], "relaxed_in": "r²SCAN", "starting_structure": "a calculated one from the Alexandria database"}, "ground_state": {"method": "r²SCAN", "program": "our DFT code", "energy_above_hull_meV_per_atom": 26, "magnetic_order": "none"}, "run_times": {"this_property": ["Our DFT code, r²SCAN single point with Bader charges (8 atoms, 784 k-points): 23 s on 4 vCPUs (AMD EPYC)."]}}